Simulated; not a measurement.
{"formula": "SrYCuTe3", "space_group": "P2_1/m", "property": "effective masses", "method": {"name": "r²SCAN+rVV10 without spin–orbit coupling or phonons, as the bare bands' conductivity masses, averaged over each edge's carriers at 300 K", "program": "The DFT code and BoltzTraP2 26.3.1", "known_error": "In our tests against HSE06 with spin–orbit coupling, r²SCAN's mean masses were 8% off for the electrons of 12 semiconductors and 13% off for the holes of nine, which were mostly too light."}, "notes": ["A carrier's mass is the harmonic mean over directions.", "The distance to the next band is the least at one k-point, among the states within 0.1 eV of the edge.", "Spin–orbit coupling on its heavy atoms can change the masses markedly.", "The remaining notes are on the crystal's structure and ground state.", "r²SCAN+rVV10 puts Cu's and Ag's filled d levels too high, so such a compound's gap is typically 0.6 to 1.1 eV too narrow, and can close."], "structure": {"cell": {"a": 9.071, "b": 4.318, "c": 9.628, "beta": 103.74}, "sites": [["Sr", "2e", 0.1855, 0.25, 0.2452], ["Y", "2e", 0.674, 0.25, 0.1634], ["Cu", "2e", 0.0746, 0.25, 0.577], ["Te", "2e", 0.0977, 0.25, 0.8628], ["Te", "2e", 0.5643, 0.25, 0.8312], ["Te", "2e", 0.7755, 0.25, 0.484]], "relaxed_in": "r²SCAN+rVV10", "starting_structure": "a calculated one from the Alexandria database"}, "values": {"electron_mass_mₑ": 0.44, "electron_masses_by_direction_mₑ": {"along b": 0.26, "at 2° from a": 0.36, "at 2° from the normal to the ab plane": 8.3}, "electron_density_of_states_mass_mₑ": 0.82, "effective_density_of_conduction_states_at_300_K_per_cm3": 1.8e+19, "conduction_bottom_at": "Γ", "distance_to_the_next_conduction_band_eV": 0.47, "hole_mass_mₑ": 0.74, "hole_masses_by_direction_mₑ": {"along b": 0.27, "at 9° from [101]": 2.7, "at 6° from [10−1]": 21}, "hole_density_of_states_mass_mₑ": 1.9, "effective_density_of_valence_states_at_300_K_per_cm3": 6.6e+19, "valence_top_at": "Γ", "distance_to_the_next_valence_band_eV": 0.14}, "ground_state": {"method": "r²SCAN+rVV10", "program": "dft", "energy_above_hull_meV_per_atom": 15, "magnetic_order": "none"}, "notes_on_the_results": {"notes": ["The remaining notes are on the crystal's structure and ground state.", "The crystal lies 15 meV per atom above another structure of this formula, one from our own calculations in space group Cmcm."]}, "run_times": {"this_property": ["r²SCAN+rVV10 single point with band energies, 6 runs (12 atoms, 72 k-points): from 10 s (bands at 48 k-points) to 46 s (bands at 320 k-points) on 16 vCPUs, summing to 2.5 min.", "BoltzTraP2, band interpolation and Boltzmann transport (12 atoms, 3 bands, 688 irreducible k-points): 18 s on 4 vCPUs (AMD EPYC).", "Together these used 41 vCPU-minutes."]}}